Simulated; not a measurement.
{"formula": "Ca2Zr3O8", "space_group": "C2/m", "property": "Seebeck coefficient against doping and temperature", "of": {"carriers": "holes"}, "method": {"name": "Boltzmann equation at a constant relaxation time, on r²SCAN's bands with spin–orbit coupling", "program": "The DFT code and BoltzTraP2 26.3.1"}, "notes": ["BoltzTraP2 interpolated the bands from 332 k-points that symmetry leaves distinct, and misses further points near the edges by about 2 meV.", "Each mass is that of one parabolic band with as many holes and the same conductivity or Seebeck coefficient.", "The values without an axis are for grains of all orientations side by side. In so low a symmetry the axes are the conductivity's principal ones, which are found anew at each doping and temperature.", "While one sign of carrier conducts, the coefficient depends on how the relaxation time changes with energy, and not on its length. The second set of values has scattering in proportion to the density of states, which in doped crystals missed measurements by more, nearly always falling short, and sometimes had the wrong sign.", "Doping only moves the Fermi level in the static crystal's bands, which is crude at 10²¹ per cm³. Phonon drag and polarons are left out, and whether the crystal can be so doped or so heated isn't calculated.", "The remaining notes are on the crystal's structure and ground state.", "The gap in r²SCAN is typically 20 to 30% too narrow, by our tests."], "caution": "Some of these results are doubtful; see the notes after them.", "values": {"net_doping_per_cm3": [1e+18, 1e+19, 1e+20, 1e+21], "seebeck_coefficient_microvolt_per_K": {"300 K": [742, 544, 347, 158], "600 K": [804, 605, 407, 209], "900 K": [838, 640, 442, 244]}, "seebeck_coefficient_with_scattering_by_density_of_states_microvolt_per_K": {"300 K": [683, 485, 290, 122], "600 K": [770, 572, 374, 181], "900 K": [810, 611, 413, 216]}, "seebeck_coefficient_by_axis_microvolt_per_K": {"best conducting": {"300 K": [748, 550, 353, 163], "600 K": [804, 606, 407, 208], "900 K": [834, 636, 437, 238]}, "second": {"300 K": [728, 530, 333, 143], "600 K": [792, 594, 395, 198], "900 K": [832, 634, 435, 238]}, "third": {"300 K": [752, 554, 357, 172], "600 K": [821, 623, 425, 228], "900 K": [860, 662, 464, 267]}}, "conductivity_over_relaxation_time_1e18_per_ohm_m_s": {"300 K": [0.011, 0.11, 1.0, 9.7], "600 K": [0.0078, 0.078, 0.78, 7.3], "900 K": [0.0059, 0.059, 0.59, 5.6]}, "conductivity_over_relaxation_time_by_axis_1e18_per_ohm_m_s": {"best conducting": {"300 K": [0.016, 0.16, 1.6, 15], "600 K": [0.013, 0.13, 1.2, 12], "900 K": [0.0094, 0.094, 0.93, 8.8]}, "second": {"300 K": [0.01, 0.1, 1.0, 8.8], "600 K": [0.0068, 0.068, 0.68, 6.2], "900 K": [0.005, 0.05, 0.49, 4.6]}, "third": {"300 K": [0.005, 0.05, 0.49, 4.7], "600 K": [0.0041, 0.041, 0.41, 4.0], "900 K": [0.0034, 0.034, 0.34, 3.3]}}, "fermi_level_below_the_valence_band_top_eV": {"300 K": [-0.16, -0.1, -0.04, 0.03], "600 K": [-0.38, -0.26, -0.14, -0.01], "900 K": [-0.62, -0.44, -0.26, -0.07]}, "conductivity_mass_in_electron_masses": {"300 K": [2.7, 2.7, 2.7, 2.9], "600 K": [3.6, 3.6, 3.6, 3.9], "900 K": [4.8, 4.8, 4.8, 5.1]}, "seebeck_mass_in_electron_masses": {"300 K": [6.9, 6.9, 6.9, 6.6], "600 K": [5.5, 5.5, 5.5, 5.2], "900 K": [4.8, 4.8, 4.8, 4.6]}, "highest_power_factor_over_relaxation_time_1e10_W_per_m_K2_s": {"300 K": 24, "600 K": 32, "900 K": 33}, "doping_at_that_power_factor_per_cm3": {"300 K": 9e+20, "600 K": 1e+21, "900 K": 1e+21}, "seebeck_coefficient_at_that_power_factor_microvolt_per_K": {"300 K": 170, "600 K": 209, "900 K": 244}, "gap_of_these_bands_eV": 4.33}, "structure": {"cell": {"a": 11.301, "b": 6.514, "c": 5.422, "beta": 111.2}, "sites": [["Ca", "4i", 0.2799, 0, 0.849], ["Zr", "2a", 0, 0, 0], ["Zr", "4h", 0, 0.2639, 0.5], ["O", "4i", 0.1017, 0, 0.4138], ["O", "4i", 0.3968, 0, 0.5687], ["O", "8j", 0.1109, 0.2185, 0.8974]], "relaxed_in": "r²SCAN", "starting_structure": "a calculated one from the Open Quantum Materials Database"}, "ground_state": {"method": "r²SCAN", "program": "dft", "energy_above_hull_meV_per_atom": 59, "magnetic_order": "none"}, "notes_on_the_results": {"notes": ["The bands have a gap of 4.33 eV, against a gap of 4.33 eV without spin–orbit coupling.", "Within 0.3 eV of their top, the valence bands have maxima at a point near k = (0, 0.5, 0.5) (2 valleys), at a point near k = (0, 0.58, 0) (2 valleys), at a point near k = (0.33, 0, −0.39) (2 valleys, 0.03 eV lower), at the zone-boundary point k = (0.5, 0.5, −0.5) (2 valleys, 0.16 eV lower) and further off at other points. Here k is in the reciprocal axes of the conventional cell. Valleys with a barrier of under 15 meV between them count as one.", "The highest power factor is sought among the dopings of 10¹⁷ to 10²¹ per cm³ that give the coefficient the carriers' own sign, and leave the Fermi level within 0.5 eV of the gap. At 600 and 900 K it is still rising at one of those limits.", "The remaining notes are on the crystal's structure and ground state.", "Learned potentials relaxed some other structures of this formula and put them higher, and DFT didn't calculate them, so one may still be lower."], "on_the_method": {"known_error": "In our only tests with gaps over 1 eV in r²SCAN, on three oxides and TiCoSb, whose gaps reach 2.2 eV, it fell short of all 14 measured coefficients, typically by a third."}}, "run_times": {"this_property": ["r²SCAN+SOC single point with band energies, 2 runs (13 atoms, 60 k-points): 19 s (bands at 67 k-points) and 62 s (bands at 305 k-points) on 16 vCPUs (AMD EPYC).", "BoltzTraP2, band interpolation and Boltzmann transport (13 atoms, 14 bands, 332 irreducible k-points): 7 s on 4 vCPUs (AMD EPYC).", "BoltzTraP2, band interpolation and search for valleys (13 atoms, 14 bands, 332 irreducible k-points): 2 s on 4 vCPUs (AMD EPYC).", "Together these used 22 vCPU-minutes."]}}